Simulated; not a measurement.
{"formula": "TiMnFeSi", "space_group": "F-43m", "property": "magnetocrystalline anisotropy and orbital moments", "method": {"name": "r²SCAN with spin–orbit coupling, by second variation with a local stand-in for r²SCAN's exchange–correlation kernel in the spins' response", "program": "dft", "known_error": "We haven't tested its orbital moments against measurements."}, "notes": ["Orbital moments are means over a site's atoms, within atomic spheres, in second variation, and positive where parallel to the atom's spin.", "The finest k-mesh has 729 points, with 39 empty bands and a smearing of 0.1 eV.", "The remaining notes are on the crystal's structure and ground state.", "r²SCAN puts the magnetic metals Cr, Fe and Co too low in energy beside many of their compounds, so one that has been made can seem unstable, most of all where that element is among its competing phases.", "r²SCAN can give a metal moments that are too large, or that the real one lacks, and can choose the wrong order."], "structure": {"cell": {"a": 5.693}, "sites": [["Ti", "4a", 0, 0, 0], ["Mn", "4c", 0.25, 0.25, 0.25], ["Fe", "4d", 0.75, 0.75, 0.75], ["Si", "4b", 0.5, 0.5, 0.5]], "relaxed_in": "r²SCAN", "starting_structure": "a calculated one from the Open Quantum Materials Database"}, "values": {"anisotropy_constant_MJ_per_m3": null, "spin_magnetisation_T": 0.25, "orbital_moments_μB": {"spins along a": {"Ti": -0.004, "Mn": 0.028, "Fe": 0.021}}}, "ground_state": {"method": "r²SCAN", "program": "dft", "energy_above_hull_meV_per_atom": 101, "magnetic_order": "ferromagnetic"}, "notes_on_the_results": {"notes": ["Spin–orbit coupling is added to the collinear state by second variation. In r²SCAN the spin moments within atomic spheres are Ti −0.27, Mn 0.83, Fe 0.53, Si −0.03 μB.", "The crystal and its order are cubic, so to second order in the coupling no direction is favoured. The fourth-order constant that is left isn't calculated. In a metal it is usually some hundredths of a MJ/m³, but can be much more where an atom has a large orbital moment."]}, "run_times": {"this_property": ["r²SCAN single point with force-theorem magnetic anisotropy (4 atoms, 9×9×9 k-mesh, spin-polarised): 20 s on 4 vCPUs (Intel Xeon)."]}}